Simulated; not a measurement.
{"formula": "EuIrGe3", "space_group": "I4mm", "property": "the elastic constants, and the bulk, shear and Young's moduli", "method": {"name": "small strains, starting from the crystal as relaxed in revPBE", "program": "our DFT code", "run_in": "revPBE", "as_run": ["Our DFT code strained the relaxed crystal, in revPBE."], "in_general": "The cell is strained slightly along each independent direction, its atoms are relaxed, and the elastic constants are read from the stresses, in the ground state's own method and magnetic order. The moduli are Hill's means for a dense polycrystal at 0 K. They say how a perfect crystal gives at first, and nothing of when it yields or breaks. Our DFT code, VASP or ABINIT gives the forces and stresses, and our own scripts fit the constants to them. Outside our DFT code they also relax the atoms, and they correct VASP's stress for its cutoff."}, "notes": ["Our DFT code strained the relaxed crystal, in revPBE."], "structure": {"cell": {"a": 4.484, "c": 10.195}, "sites": [["Eu", "2a", 0, 0, 0], ["Ir", "2a", 0, 0, 0.3466], ["Ge", "2a", 0, 0, 0.5832], ["Ge", "4b", 0, 0.5, 0.242]], "relaxed_in": "revPBE", "starting_structure": "a calculated one from the Materials Project"}, "values": {"bulk_modulus_in_GPa": 87, "shear_modulus_in_GPa": 41, "Young's_modulus_in_GPa": 106}, "notes_on_the_results": {"notes": ["Elastic constants in GPa (atoms relaxed under strains of about 2%, x along a and y in the plane of a and b, averaged over magnetic domains): C₁₁ = 152, C₁₂ = 43.3, C₁₃ = 61.4, C₃₃ = 149, C₄₄ = 35.6, C₆₆ = 38.8.", "A polycrystal, by Hill's mean: bulk modulus 87.2 GPa, shear modulus 40.7 GPa, Young's modulus 106 GPa, Poisson's ratio 0.30."]}, "run_times": {"this_calculation": ["Our DFT code, revPBE relaxation in a fixed cell for the elastic constants, 7 runs (10 atoms, 11×11×11 k-mesh, spin-polarised): from 2.4 min (3 steps) to 11 min (4 steps) on 16 vCPUs, summing to 40 min."]}}